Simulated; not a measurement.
{"subject": "AlSb with Ge on 3.12% of the Sb sites (5.4×10²⁰ cm⁻³)", "series": ["Dopants on 3.12% of the Sb sites of AlSb (5.4×10²⁰ cm⁻³)", "Ge on Sb in AlSb"], "host": {"name": "AlSb", "space_group": "F-43m", "conventional_vectors_ang": {"a": [6.158, 0.0, 0.0], "b": [0.0, 0.0, 6.158], "c": [0.0, -6.158, 0.0]}, "about": "Its lattice was relaxed beforehand in our DFT code, with r²SCAN+rVV10.", "conduction_edge_at": "0.88 of the way from Γ to X", "valence_edge_at": "Γ"}, "cell": {"about": "One neutral dopant in a periodic cell with the undoped lattice, so the dopants form an ordered array, all of them substitutional, with no pairs, clusters or compensating defects. It doesn't show whether so much can be dissolved, or how much of it would be active in a real sample. In particular, one neutral dopant can't form a negative DX centre by taking another's electron.", "formula": "Al32Sb31Ge", "nearest_dopants_apart_ang": 12.3, "vectors_ang": [[12.316, 0.0, 0.0], [0.0, 12.316, 0.0], [0.0, 0.0, 12.316]]}, "structure": {"method": "r²SCAN in VASP 6.6.1 (our patched build), on a k-mesh of 3×3×3, through Γ, with our own optimiser. PBEsol first relaxed 6 starts with no symmetry in a cell of 64 atoms: the dopant on its site, with its neighbours moved out or in, with a bond broken in either of two ways, and shaken. r²SCAN then relaxed the lowest few there, each with the symmetry that it nearly had, and the best once more with no symmetry and a bond stretched. A form with less symmetry is taken only if it's lower by about 0.03 eV. In r²SCAN, a dopant whose valence differs from the replaced atom's began with a moment, and unless one is given lost it, or was lower without it. A hybrid's own relaxation, which wasn't run, might trap a carrier that this leaves free.", "site": "Sb site, beside 4 Al", "point_group": "-43m", "keeps_the_site's_symmetry": true, "dopant's_move_ang": 0.0, "bonds_ang": ["Al 2.475", "Al 2.475", "Al 2.475", "Al 2.475"], "the_replaced_atom's_bonds_ang": ["Al 2.667", "Al 2.667", "Al 2.667", "Al 2.667"], "atoms_near_the_dopant_ang": ["Ge 0.000 0.000 0.000", "Al -1.429 1.429 1.429", "Al -1.429 -1.429 -1.429", "Al 1.429 1.429 -1.429", "Al 1.429 -1.429 1.429"]}, "lattice_strain": {"method": "r²SCAN in VASP 6.6.1 (our patched build): the doped cell's stress, less the undoped cell's and corrected for the plane waves' cutoff and the forces left on its atoms, over the host's stiffness. This is the strain that would free the cell, to first order, averaged over the dopant's orientations. It includes the free carriers' own effect. The bands below are at the undoped lattice, and the gap's further change is the undoped host's under this strain, in r²SCAN.", "known_error": "Against measured lattices, for 17 dopants in Si, Ge, diamond, GaAs, GaSb and two oxides, the median error in the strain over the dopants' density was 0.25 Å³, or 9%, with every sign right, which passed our check. In those oxides, Nb's in SrTiO₃ was 1% too large, and Sn's in In₂O₃ 37% too small. It has no layered host.", "mean_linear_strain_percent": -0.22, "linear_strain_over_the_dopants'_density_ang3": -4.11, "gap's_further_change_eV": -0.009}, "bands": {"method": "Each method is a self-consistent run in VASP 6.6.1 (our patched build) on the structure above, with a Gaussian smearing of 0.08 eV and no spin–orbit coupling. Our own script unfolds its orbitals by projecting them on the host's Bloch states. A doped cell's band edge is where most of the weight of the host's edge state has gone, so the dopant's own states may lie in the gap beyond it. Where the dopant splits degenerate states, an edge or valley is the mean of those that fold onto one k-point of the cell. Changes are from the same cell with no dopant, and an edge's own shift is against the mean potential at the cores of the host's atoms beyond the dopant's neighbours. A share on an atom is that of the weight within all the atoms' spheres. Carriers count as free where over half of their orbital (or 35%, if that gives a whole number of them) lies on the host's few states nearest the edge, or nearly all on its nearest dozen, and the edge itself holds some. Two filled orbitals that share one such state evenly count as one. The plane waves reach 430 eV, with the PAW files Al_GW, Ge_d_GW and Sb_GW. The undoped host's Fermi surface for that many carriers comes from fine k-meshes of its primitive cell, in the same method, at 0 K, and gives the rigid bands' values. The unfolded band's shift and slope at 4 pairs of k-points then give the values with the dopant, and those with the same carriers in a uniform background in its place. Those points lie away from the array's Bragg planes, on HSE06's surface for the nearest of 0.5, 1, 2 or 3 carriers in the cell. An ordered array also slows an orbital just by mixing in the host's states that it folds nearby, as a random alloy wouldn't. So the slope is divided by that which the same mixture of up to 14 of the nearest would have in the rigid bands. The Fermi level and the edges keep the array's repulsion between those states, except among nearly level ones, whose mean is taken. The optical mass is ne²/ε₀ωp², with ωp unscreened, so a measured plasma edge lies lower by about √ε∞. It has no enhancement by phonons. None of these functionals has the carriers' dynamical screening, which narrows a real doped crystal's gap, and only the hybrid has part of their exchange. The array folds host states near the valence edge onto each other, and the dopant's self-consistent potential mixes them. The scattering potential is the root-mean-square matrix element between those that first become nearly level, about 0.21 eV from the edge and 0.51 Å⁻¹ apart, times the cell's volume. Where a second band is nearly level at the same wavevector, the mean includes the element with it too, which may be zero by symmetry. In the Born approximation the rate of scattering between them goes as its square. It isn't a mobility, and says nothing of scattering between other states. It's left out where the dopant mixes them strongly with further levels.", "known_error": "The masses missed our check against measured plasma energies: for 10 pairs of host and dopant, HSE06's median error was 32%, and the meta-GGAs' 19 to 34%. In HSE06, Mo in In₂O₃ got no mass, and counts as a miss. P in Ge was within 1%, Sn in In₂O₃ about 10% too light, C in GaAs 45% too heavy, and Nb in SrTiO₃ 65% too light. Two labs' masses for Al in ZnO themselves differ by a factor of 1.8. The rise of the absorption edge, or of the Fermi level over the valence edge, missed our check: for 10 donors in oxides and GaN, HSE06's was always above the measured one, by a median of 0.24 eV, or 82%, and the meta-GGAs' by 0.23 to 0.29 eV. It had the right order in 39 of the 41 pairs of one lab's samples that differ by over 0.05 eV. The gap's narrowing by carriers missed our check: for Si in β-Ga₂O₃ and Zn in GaAs, HSE06 gave only about 12% of that inferred from measurements, and the meta-GGAs about 5%. In our tests on F in ZnO and Al in Si, a cutoff of 620 eV with finer grids moved the meta-GGAs' change of gap, Fermi level and mass by at most 1%. For Al in 54 atoms of Si, a finer k-mesh moved HSE06's by 3%, 1% and under 1%. The array's shape matters. For 147 dopants in two shapes of cell, scaled to one concentration, r²SCAN's change of gap differed by a median of 0.012 eV (28% of it), and for one in ten by over 0.04 eV, or more than its own size. Between two shapes of cell, for 120 donors and acceptors in r²SCAN, the dopant's effect on the Fermi level differed by a median of 0.006 eV (2% of its depth), and for one in ten by over 0.04 eV (9%). Its effect on the mass differed by under 4% of the mass for nine in ten.", "HSE06, a screened hybrid": {"k_mesh": "2×2×2, shifted off Γ", "spin": "It was run without spin.", "outcome": "Each dopant gives 1 free hole to the host's valence band, or 5.4×10²⁰ cm⁻³.", "undoped_gap_eV": 1.739, "gap_change_eV": -0.048, "conduction_edge": {"shift_eV": 0.044, "weight_kept_percent": 100, "on_the_dopant_percent": 0.7}, "valence_edge": {"shift_eV": 0.092, "weight_kept_percent": 99, "on_the_dopant_percent": 3.3}, "next_valleys": [{"band": "conduction", "at": "L", "from_the_edge_when_undoped_eV": 0.191, "change_eV": -0.007}, {"band": "conduction", "at": "Γ", "from_the_edge_when_undoped_eV": 0.527, "change_eV": -0.023}], "free_holes": {"with_the_dopant": {"fermi_level_below_the_valence_edge_eV": 0.176, "fermi_level_below_the_conduction_edge_eV": 1.867, "optical_mass_in_electron_masses": 0.404, "unscreened_plasma_energy_eV": 1.35}, "undoped_in_a_uniform_background": {"gap_change_eV": 0.001, "fermi_level_below_the_valence_edge_eV": 0.18, "optical_mass_in_electron_masses": 0.403, "unscreened_plasma_energy_eV": 1.35}, "undoped_with_rigid_bands": {"fermi_level_below_the_valence_edge_eV": 0.177, "optical_mass_in_electron_masses": 0.405, "unscreened_plasma_energy_eV": 1.35, "states_at_the_fermi_level_per_eV_cm3": 4.6e+21}}, "band_at_the_fermi_surface": {"slope_over_the_undoped_band's": 1.0, "at_each_pair_of_k_points": [1.01, 1.01, 1.0, 1.0], "with_only_the_seven_nearest_put_down_to_the_array": 1.0, "with_the_array's_own_slowing": 0.99, "weight_kept_percent": 97, "on_the_dopant_percent": 3.7, "mostly_in_its_shell": "p", "on_the_replaced_atom_when_undoped_percent": 2.7}, "scattering_potential_for_holes_eV_ang3": 39.0}, "r²SCAN, a meta-GGA": {"k_mesh": "6×6×6, shifted off Γ", "spin": "It was run without spin.", "outcome": "Each dopant gives 1 free hole to the host's valence band, or 5.4×10²⁰ cm⁻³.", "undoped_gap_eV": 1.469, "gap_change_eV": -0.029, "conduction_edge": {"shift_eV": 0.045, "weight_kept_percent": 100, "on_the_dopant_percent": 0.6}, "valence_edge": {"shift_eV": 0.074, "weight_kept_percent": 99, "on_the_dopant_percent": 3.4}, "next_valleys": [{"band": "conduction", "at": "L", "from_the_edge_when_undoped_eV": 0.229, "change_eV": -0.008}, {"band": "conduction", "at": "Γ", "from_the_edge_when_undoped_eV": 0.626, "change_eV": -0.026}], "free_holes": {"with_the_dopant": {"fermi_level_below_the_valence_edge_eV": 0.17, "fermi_level_below_the_conduction_edge_eV": 1.61, "optical_mass_in_electron_masses": 0.411, "unscreened_plasma_energy_eV": 1.34}, "undoped_in_a_uniform_background": {"gap_change_eV": 0.017, "fermi_level_below_the_valence_edge_eV": 0.174, "optical_mass_in_electron_masses": 0.41, "unscreened_plasma_energy_eV": 1.34}, "undoped_with_rigid_bands": {"fermi_level_below_the_valence_edge_eV": 0.174, "optical_mass_in_electron_masses": 0.409, "unscreened_plasma_energy_eV": 1.34, "states_at_the_fermi_level_per_eV_cm3": 4.7e+21}, "rigid_bands'_change_with_spin_orbit_coupling": {"fermi_level's_depth_eV": 0.132, "optical_mass_percent": 24}}, "band_at_the_fermi_surface": {"slope_over_the_undoped_band's": 0.99, "at_each_pair_of_k_points": [0.99, 1.0, 0.99, 0.99], "with_only_the_seven_nearest_put_down_to_the_array": 0.99, "with_the_array's_own_slowing": 0.98, "weight_kept_percent": 97, "on_the_dopant_percent": 4.0, "mostly_in_its_shell": "p", "on_the_replaced_atom_when_undoped_percent": 2.7}, "scattering_potential_for_holes_eV_ang3": 38.0}, "TASK, a meta-GGA made for band gaps": {"k_mesh": "6×6×6, shifted off Γ", "spin": "It was run without spin.", "outcome": "Each dopant gives 1 free hole to the host's valence band, or 5.4×10²⁰ cm⁻³.", "undoped_gap_eV": 2.083, "gap_change_eV": -0.037, "conduction_edge": {"shift_eV": 0.048, "weight_kept_percent": 100, "on_the_dopant_percent": 0.7}, "valence_edge": {"shift_eV": 0.085, "weight_kept_percent": 99, "on_the_dopant_percent": 3.8}, "next_valleys": [{"band": "conduction", "at": "L", "from_the_edge_when_undoped_eV": 0.373, "change_eV": -0.007}, {"band": "conduction", "at": "Γ", "from_the_edge_when_undoped_eV": 0.956, "change_eV": -0.026}], "free_holes": {"with_the_dopant": {"fermi_level_below_the_valence_edge_eV": 0.176, "fermi_level_below_the_conduction_edge_eV": 2.221, "optical_mass_in_electron_masses": 0.404, "unscreened_plasma_energy_eV": 1.35}, "undoped_in_a_uniform_background": {"gap_change_eV": 0.019, "fermi_level_below_the_valence_edge_eV": 0.181, "optical_mass_in_electron_masses": 0.402, "unscreened_plasma_energy_eV": 1.35}, "undoped_with_rigid_bands": {"fermi_level_below_the_valence_edge_eV": 0.181, "optical_mass_in_electron_masses": 0.401, "unscreened_plasma_energy_eV": 1.36, "states_at_the_fermi_level_per_eV_cm3": 4.5e+21}}, "band_at_the_fermi_surface": {"slope_over_the_undoped_band's": 0.99, "at_each_pair_of_k_points": [0.99, 1.0, 0.99, 0.99], "with_only_the_seven_nearest_put_down_to_the_array": 0.99, "with_the_array's_own_slowing": 0.98, "weight_kept_percent": 97, "on_the_dopant_percent": 4.5, "mostly_in_its_shell": "p", "on_the_replaced_atom_when_undoped_percent": 2.7}, "scattering_potential_for_holes_eV_ang3": 44.0}, "LAK, a meta-GGA made for gaps and bonding": {"k_mesh": "6×6×6, shifted off Γ", "spin": "It was run without spin.", "outcome": "Each dopant gives 1 free hole to the host's valence band, or 5.4×10²⁰ cm⁻³.", "undoped_gap_eV": 1.645, "gap_change_eV": -0.03, "conduction_edge": {"shift_eV": 0.048, "weight_kept_percent": 100, "on_the_dopant_percent": 0.6}, "valence_edge": {"shift_eV": 0.078, "weight_kept_percent": 99, "on_the_dopant_percent": 3.4}, "next_valleys": [{"band": "conduction", "at": "L", "from_the_edge_when_undoped_eV": 0.216, "change_eV": -0.009}, {"band": "conduction", "at": "Γ", "from_the_edge_when_undoped_eV": 0.705, "change_eV": -0.028}], "free_holes": {"with_the_dopant": {"fermi_level_below_the_valence_edge_eV": 0.176, "fermi_level_below_the_conduction_edge_eV": 1.791, "optical_mass_in_electron_masses": 0.415, "unscreened_plasma_energy_eV": 1.33}, "undoped_in_a_uniform_background": {"gap_change_eV": 0.014, "fermi_level_below_the_valence_edge_eV": 0.18, "optical_mass_in_electron_masses": 0.414, "unscreened_plasma_energy_eV": 1.34}, "undoped_with_rigid_bands": {"fermi_level_below_the_valence_edge_eV": 0.18, "optical_mass_in_electron_masses": 0.412, "unscreened_plasma_energy_eV": 1.34, "states_at_the_fermi_level_per_eV_cm3": 4.5e+21}}, "band_at_the_fermi_surface": {"slope_over_the_undoped_band's": 0.99, "at_each_pair_of_k_points": [0.99, 1.0, 0.99, 0.99], "with_only_the_seven_nearest_put_down_to_the_array": 0.99, "with_the_array's_own_slowing": 0.98, "weight_kept_percent": 97, "on_the_dopant_percent": 3.9, "mostly_in_its_shell": "p", "on_the_replaced_atom_when_undoped_percent": 2.7}, "scattering_potential_for_holes_eV_ang3": 39.0}, "agreement": "The methods agree on the number of free carriers. At the undoped lattice the gap narrows in HSE06, r²SCAN, TASK and LAK. Against the rigid bands', the optical mass changes by no more than 8% in HSE06, r²SCAN, TASK and LAK."}, "run_times": ["PBEsol relaxation of a doped cell in VASP, 6 runs (64 atoms): 175 to 661 s each on 8 vCPUs (AMD EPYC).", "r²SCAN relaxation of a doped cell in VASP, 2 runs (64 atoms): 301 to 2,587 s each on 32 vCPUs (AMD EPYC, Intel Xeon).", "r²SCAN bands of the doped cell in VASP (64 atoms): 685 s on 32 vCPUs (Intel Xeon).", "r²SCAN stress of the doped cell in VASP (64 atoms): 1,427 s on 16 vCPUs (Intel Xeon).", "r²SCAN stress of the undoped cell in VASP (64 atoms): 745 s on 16 vCPUs (AMD EPYC).", "r²SCAN bands of the undoped cell in VASP (64 atoms): 651 s on 32 vCPUs (Intel Xeon).", "r²SCAN bands of the undoped cell with carriers in a uniform background in VASP (64 atoms): 618 s on 32 vCPUs (Intel Xeon).", "TASK bands of the doped cell in VASP (64 atoms): 936 s on 32 vCPUs (AMD EPYC).", "TASK bands of the undoped cell in VASP (64 atoms): 581 s on 32 vCPUs (Intel Xeon).", "TASK bands of the undoped cell with carriers in a uniform background in VASP (64 atoms): 919 s on 32 vCPUs (AMD EPYC).", "LAK bands of the doped cell in VASP (64 atoms): 680 s on 32 vCPUs (Intel Xeon).", "LAK bands of the undoped cell in VASP (64 atoms): 618 s on 32 vCPUs (AMD EPYC).", "LAK bands of the undoped cell with carriers in a uniform background in VASP (64 atoms): 630 s on 32 vCPUs (Intel Xeon).", "HSE06 bands of the doped cell in VASP (64 atoms): 3,950 s on 32 vCPUs (AMD EPYC).", "HSE06 bands of the undoped cell in VASP (64 atoms): 3,403 s on 32 vCPUs (Intel Xeon).", "HSE06 bands of the undoped cell with carriers in a uniform background in VASP (64 atoms): 2,501 s on 32 vCPUs (Intel Xeon)."]}